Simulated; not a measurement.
{"formula": "MgTi2In4", "space_group": "I4/mmm", "property": "relaxed structure and formation energy", "method": {"name": "r²SCAN", "program": "our DFT code", "known_error": "On alloys and other crystals with few anions or none in our tests, it missed measured formation enthalpies by 0.05 eV per atom and volumes by 1.5% on average. Its competing phases and elements may have used any of our builds. Put on one zero, their energies agreed within 0.13 meV per atom in nine of ten, but about one magnetic run in fifty ended in another state."}, "notes": ["A learned potential took the relaxation's first steps, and DFT finished it. No distortion of lower symmetry was looked for, except any that an order of spins or orbitals brings, so the crystal may be unstable against one.", "The hull is built from a list of measured and predicted phases of these elements, in the same method. Most of those were relaxed by a learned potential and then loosely by DFT, which in a few left the potential's cell as it was.", "In our tests the cohesive energies of 22 transition metals missed by 0.4 eV per atom on average, and a compound carries its elements' errors in proportion.", "The states at the Fermi level are averaged over about 0.1 eV.", "The formation energy is relative to hcp Mg, ω-Ti (lower in r²SCAN than its usual form) and tetragonal In.", "Our list of phases has no other structure of this formula, so none was compared.", "r²SCAN can give a metal moments that are too large, or that the real one lacks, and can choose the wrong order."], "values": {"formation_energy_eV_per_atom": -0.146, "energy_above_hull_meV_per_atom": 83, "cohesive_energy_eV_per_atom": 3.1, "band_gap_eV": 0.0, "states_at_fermi_level_per_eV_per_atom": 0.35, "unenhanced_sommerfeld_coefficient_mJ_per_K2_per_mol_of_atoms": 0.83, "density_g_per_cm3": 6.21, "volume_Å3_per_atom": 22.14, "magnetic_order": "antiferromagnetic", "kind_of_order_is_decided_in_this_method": true, "net_moment_μB_per_formula_unit": 0.0, "dimensions_of_bonding": 3, "is_polar": false, "nearest_neighbours_Å": {"Mg–In": 2.94, "Ti–In": 2.94}, "neighbours": {"Mg": "8 In at 2.94 Å [cube]", "Ti": "8 In at 2.94 Å and 2 Ti at 3.06 Å", "In": "2 Mg at 2.94 Å, 4 Ti at 2.94 Å and 6 In (2 at 3.06 and 4 at 3.56 Å)"}, "shortest_distances_of_other_pairs_Å": {"Mg–Ti": 3.56}, "lowest_mixture_of_other_formulas": [{"formula": "Ti2In5", "space_group": "P4/mbm", "share_of_atoms": 0.5, "formation_energy_eV_per_atom": -0.251, "structure_is_from": "the Materials Project"}, {"formula": "TiIn", "space_group": "P4/mmm", "share_of_atoms": 0.286, "formation_energy_eV_per_atom": -0.263, "structure_is_from": "the Materials Project"}, {"formula": "Mg2In", "space_group": "P-62m", "share_of_atoms": 0.214, "formation_energy_eV_per_atom": -0.13, "structure_is_from": "the Materials Project"}], "energy_above_that_mixture_meV_per_atom": 83}, "structure": {"cell": {"a": 7.12, "c": 6.114}, "sites": [["Mg", "2a", 0, 0, 0], ["Ti", "4c", 0, 0.5, 0], ["In", "8f", 0.25, 0.25, 0.25]], "relaxed_in": "r²SCAN", "before_relaxation": {"source": "a calculated one from the Alexandria database", "space_group": "I4/mmm", "cell": {"a": 7.078, "c": 6.247}, "sites": [["Mg", "2a", 0, 0, 0], ["Ti", "4c", 0, 0.5, 0], ["In", "8f", 0.25, 0.25, 0.25]]}}, "repeats": [{"of": "relaxation and ground state", "report": ["VASP relaxed MgTi₂In₄ again in r²SCAN, from our DFT code's structure but with its own starting spins, with VASP's own PAW files and energies of the elements. Our DFT code's values are in brackets.", "It has space group I4/mmm, with a = 7.110 Å (7.120 Å), c = 6.125 Å (6.114 Å).", "Formation energy: −0.148 eV per atom (−0.146).", "Volume: 22.12 Å³ per atom (22.14).", "Gap: 0.00 eV (0.00).", "Net moment: 0.00 μB per formula unit (0.00).", "Largest site moment: 0.70 μB (0.70).", "Magnetism: antiferromagnetic, with no net moment. Spins are parallel out to 3.06 Å, and opposed in all of the Ti–Ti pairs at 5.03 Å and in all at 5.89 Å. The spins form alternating (100) layers, 3.6 Å apart. The moments within atomic spheres, whose radii are about 0.4 of each atom's shortest bond and so grow with it, are Ti ±0.70 μB.", "This is the lowest state found from ten collinear starts. On the structure relaxed from parallel spins, rougher runs with fewer k-points give the states these energies in meV per Ti, by the share of Ti–Ti pairs that are opposed: this order (none at 3.09 Å and all at 5.00 Å), −9.4; none at 3.09 Å and half at 5.00 Å, −0.4; parallel (0.5 μB on Ti), 0; half at 3.09 Å and none at 5.00 Å, +17.1; all at 3.09 Å and none at 5.00 Å, +29. With each relaxed and with the full k-points, this state lies 14.1 meV per Ti below parallel spins. The list leaves out further states, from +25 up."], "run_times": {"this_calculation": ["The learned potential PET-OMat, finite-difference Hessian to precondition DFT's relaxation, 4 runs: from 9 s to 9 s (both of those: 7 atoms) on 4 vCPUs (Intel Xeon), summing to 36 s."]}}], "run_times": {"relaxation_and_ground_state": ["The learned potential PET-MAD, first guess at the structure, which DFT may not use (7 atoms): 15 s on 4 vCPUs (Intel Xeon).", "Our DFT code, r²SCAN single point, 8 runs: from 7 s (7 atoms, 4×4×4 k-mesh, spin-polarised) to 24 s (7 atoms, 576 k-points, spin-polarised) on 4 vCPUs, summing to 1.7 min.", "Our DFT code, r²SCAN single point, 6 runs (spin-polarised): from 6 s (14 atoms, 144 k-points, light settings) to 19 s (14 atoms, 180 k-points, light settings) on 16 vCPUs (AMD EPYC), summing to 73 s.", "Our DFT code, r²SCAN relaxation, 3 runs (spin-polarised): from 11 s (7 atoms, 256 k-points, 5 steps) to 14 s (14 atoms, 288 k-points, 4 steps) on 16 vCPUs (AMD EPYC), summing to 38 s.", "Our DFT code, r²SCAN single point (7 atoms, 7×7×7 k-mesh, spin-polarised, light settings): 61 s on 4 vCPUs (AMD EPYC).", "Our DFT code, r²SCAN single point with band energies (14 atoms, 288 k-points, bands at 98 k-points, spin-polarised): 20 s on 16 vCPUs (AMD EPYC).", "Together these used 47 vCPU-minutes."]}}